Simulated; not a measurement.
{"formula": "CaNiF6", "space_group": "R-3", "property": "phonon spectrum", "method": {"name": "harmonic phonons by finite displacements in r²SCAN+U", "program": "Our DFT code for the forces and phonopy 4.13 for the interpolation, with our own scripts for the force constants and sums", "known_error": "In our tests of r²SCAN on insulators without moments, the highest optical frequency at Γ, without any longitudinal shift, was typically 1.3% from the measured one (91 crystals) and the entropy at 298 K 1.2% (62), with nine in ten within about 6 and 4%, but one soft polar mode was 30% too low."}, "notes": ["The force constants are from frozen waves at 4 distinct wavevectors, on a superlattice that is at least 10 Å across.", "The LO–TO splitting is from Born charges and ε∞ found by perturbation theory in our DFT code with r²SCAN+U.", "The optical frequencies at Γ are without the shift of the longitudinal modes.", "The sums over the modes are given whether or not the crystal survives to each temperature, and leave out anharmonicity and thermal expansion.", "An instability between the calculated wavevectors could be missed, as could a weak one to a uniform strain.", "The Debye temperature is that of a Debye spectrum with the same mean frequency, and can lie far from the usual one, which rests on the sound waves.", "The dispersion's lines are in the reciprocal axes of the conventional cell, and run from Γ up to the wave that doubles the primitive cell. A point with * is interpolated, which is least sure for the lowest branches, and can make a real mode imaginary. At ζ = 0 the longitudinal modes have their shift for that direction.", "Wavevectors q are in the reciprocal axes of the conventional cell.", "The remaining notes are on the crystal's structure and ground state.", "In a compound of low-spin Fe, Co or Ni without moments, the gap in r²SCAN+U can be too wide as well as too narrow."], "values": {"has_imaginary_modes": false, "highest_frequency_cm-1": 707, "optical_frequencies_at_gamma_cm-1": [120, 120, 175, 179, 189, 189, 256, 256, 307, 308, 317, 317, 348, 372, 372, 548, 548, 604, 636, 636, 644], "highest_longitudinal_frequency_at_gamma_cm-1": 707, "frequencies_at_zone_boundary_cm-1": {"q = (0, 1/2, 1)": [40, 65, 77, 82, 106, 152, 182, 197, 203, 266, 269, 288, 307, 315, 324, 350, 371, 372, 548, 563, 602, 643, 649, 667], "q = (1/2, 0, 1/2)": [41, 52, 76, 100, 116, 128, 197, 202, 250, 265, 272, 282, 298, 323, 341, 346, 360, 375, 547, 548, 606, 642, 647, 691], "q = (0, 0, 3/2)": [59, 59, 80, 98, 98, 136, 194, 194, 256, 256, 257, 299, 322, 322, 341, 342, 366, 366, 546, 546, 608, 644, 644, 706]}, "dispersion_cm-1": {"(ζ, 0, 0)": {"ζ = 0": [0, 0, 0, 120, 120, 175, 179, 189, 218, 256, 276, 307, 308, 317, 317, 348, 372, 386, 548, 548, 604, 636, 644, 697], "ζ = 3/8*": [34, 66, 71, 96, 110, 131, 196, 200, 246, 254, 265, 295, 301, 319, 335, 347, 365, 375, 548, 550, 607, 642, 646, 688], "ζ = 3/4*": [50, 61, 66, 104, 117, 123, 191, 201, 251, 253, 264, 297, 309, 323, 328, 346, 364, 375, 545, 551, 604, 644, 653, 687], "ζ = 9/8*": [50, 66, 75, 99, 108, 129, 191, 196, 249, 256, 261, 299, 318, 320, 334, 345, 366, 371, 547, 549, 606, 644, 644, 699], "ζ = 3/2": [40, 65, 77, 82, 106, 152, 182, 197, 203, 266, 269, 288, 307, 315, 324, 350, 371, 372, 548, 563, 602, 643, 649, 667]}, "(ζ, ζ, 0)": {"ζ = 0": [0, 0, 0, 120, 120, 175, 179, 189, 218, 256, 276, 307, 308, 317, 317, 348, 372, 386, 548, 548, 604, 636, 644, 697], "ζ = 1/6*": [36, 54, 75, 93, 107, 139, 190, 201, 240, 254, 272, 295, 300, 325, 326, 348, 368, 376, 547, 551, 607, 642, 644, 690], "ζ = 1/4*": [42, 57, 65, 107, 109, 127, 196, 199, 249, 257, 267, 292, 294, 327, 328, 349, 367, 371, 546, 551, 606, 642, 651, 683], "ζ = 1/3*": [37, 52, 69, 103, 117, 126, 189, 200, 242, 262, 265, 290, 294, 324, 326, 350, 369, 371, 545, 554, 603, 643, 657, 671], "ζ = 1/2": [40, 65, 77, 82, 106, 152, 182, 197, 203, 266, 269, 288, 307, 315, 324, 350, 371, 372, 548, 563, 602, 643, 649, 667]}, "(0, 0, ζ)": {"ζ = 0": [0, 0, 0, 120, 120, 175, 189, 189, 215, 256, 256, 307, 317, 317, 338, 363, 372, 372, 548, 548, 604, 636, 636, 707], "ζ = 3/8*": [30, 30, 40, 114, 114, 160, 190, 190, 228, 256, 256, 305, 317, 317, 338, 361, 371, 371, 548, 548, 605, 637, 637, 707], "ζ = 3/4*": [53, 53, 72, 101, 101, 138, 193, 193, 245, 257, 257, 301, 319, 319, 337, 355, 369, 369, 547, 547, 606, 640, 640, 707], "ζ = 9/8*": [61, 61, 83, 96, 96, 132, 194, 194, 255, 257, 257, 299, 321, 321, 338, 348, 367, 367, 546, 546, 607, 643, 643, 706], "ζ = 3/2": [59, 59, 80, 98, 98, 136, 194, 194, 256, 256, 257, 299, 322, 322, 341, 342, 366, 366, 546, 546, 608, 644, 644, 706]}}, "density_of_states": {"bin_width_cm-1": 40, "percent_of_modes": [2, 10, 8, 5, 6, 4, 10, 10, 11, 8, 0, 0, 0, 8, 0, 4, 10, 2]}, "mean_frequency_cm-1": 320, "mean_frequency_by_element_cm-1": {"Ca": 205, "Ni": 402, "F": 325}, "debye_temperature_of_the_mean_frequency_K": 614, "widest_gap_cm-1": 158, "branch_groups": [{"branches": 18, "range_cm-1": [0, 386], "kinetic_energy_percent": {"F": 74, "Ca": 17}}, {"branches": 2, "range_cm-1": [544, 563], "kinetic_energy_percent": {"F": 99}}, {"branches": 1, "range_cm-1": [601, 608], "kinetic_energy_percent": {"F": 98}}, {"branches": 3, "range_cm-1": [636, 707], "kinetic_energy_percent": {"F": 55, "Ni": 45}}], "zero_point_energy_meV_per_atom": 59.5, "vibrational_free_energy_meV_per_atom": {"50 K": 59, "100 K": 56, "200 K": 44, "298 K": 24, "600 K": -75, "1000 K": -262}, "vibrational_entropy_J_per_K_mol_atoms": {"50 K": 2.7, "100 K": 7.2, "200 K": 16.0, "298 K": 23.3, "600 K": 38.6, "1000 K": 50.8}, "isochoric_heat_capacity_J_per_K_mol_atoms": {"50 K": 4.3, "100 K": 9.2, "200 K": 16.3, "298 K": 19.9, "600 K": 23.4, "1000 K": 24.4}, "isochoric_specific_heat_at_298_K_J_per_g_K": 0.747, "mean_on_site_force_constant_N_per_m": {"Ca": 121, "Ni": 778, "F": 159}, "rms_displacement_along_one_axis_at_298_K_Å": {"Ca": 0.134, "Ni": 0.106, "F": 0.159}, "rms_displacement_along_one_axis_at_0_K_Å": {"Ca": 0.055, "Ni": 0.041, "F": 0.07}, "rms_displacement_by_axis_at_298_K_Å": {"Ca": {"c": 0.121, "perpendicular to c": 0.14}, "Ni": {"c": 0.096, "perpendicular to c": 0.111}, "F": {"c": 0.16, "perpendicular to c": 0.159}}}, "structure": {"cell": {"a": 5.032, "c": 13.985}, "sites": [["Ca", "3a", 0, 0, 0], ["Ni", "3b", 0, 0, 0.5], ["F", "18f", 0.0192, 0.2958, 0.4263]], "relaxed_in": "r²SCAN+U (U = 2.4 eV on Ni)", "starting_structure": "a calculated one from the Materials Project"}, "ground_state": {"method": "r²SCAN+U", "program": "our DFT code", "energy_above_hull_meV_per_atom": 0, "magnetic_order": "none"}, "repeats": [{"of": "harmonic phonons", "report": ["VASP repeated the harmonic phonons with r²SCAN+U, on our DFT code's structure, at all its wavevectors. The Born charges and ε∞ are our DFT code's.", "Stability of the harmonic phonons in r²SCAN+U: no mode is imaginary at the wavevectors that were calculated, and the interpolation finds none between them, though it can miss a weak instability to a uniform strain.", "At Γ the optical modes are at 119 (×2), 174, 179, 189 (×2), 255 (×2), 307, 308, 317 (×2), 348, 372 (×2), 550 (×2), 608, 640 (×2) and 648 cm⁻¹. That is without the field of a longitudinal wave, with which the highest is 712 cm⁻¹. No mode elsewhere is higher.", "On the zone's boundary, where a wave doubles the cell, the lowest mode at each point is 39 cm⁻¹ at q = (1/2, 0, 1/2), 41 cm⁻¹ at q = (0, 1/2, 1) and 58 cm⁻¹ at q = (0, 0, 3/2). The softest has 88% of its kinetic energy on F and 12% on Ca. F moves furthest. Here q is in the reciprocal axes of the conventional cell.", "Branches, with each element's share of their kinetic energy: 18 from 0 to 386 cm⁻¹ (74% F, 17% Ca); 2 from 546 to 565 cm⁻¹ (99% F); 1 from 605 to 611 cm⁻¹ (99% F); 3 from 640 to 712 cm⁻¹ (56% F, 44% Ni). The widest gap between them spans 160 cm⁻¹. The lowest gap runs from 386 to 546 cm⁻¹, and the frequency of its upper edge is 1.42 times that of its lower edge.", "The mean frequency is 321 cm⁻¹. By element it is 205 for Ca, 403 for Ni and 326 for F. At 298 K the root-mean-square displacement along one axis, averaged over all directions, is 0.135 Å for Ca, 0.106 Å for Ni and 0.161 Å for F.", "The zero-point energy is 59.6 meV per atom, and the vibrational free energy, with it, is 24 meV per atom at 298 K, −75 at 600 K and −262 at 1000 K. At 298 K the entropy is 23.3 and the heat capacity at constant volume 19.8 J/(K·mol of atoms), which is 80% of 3R. These leave out anharmonicity and thermal expansion.", "For this check both codes moved the atoms by about 0.025 Å, and not the first run's 0.003, so our test by energy that the electrons kept their state is looser. VASP's energy at rest isn't tested, since the codes' energies can't be compared.", "VASP repeated the forces on our DFT code's structure."], "run_times": {"this_calculation": ["Our DFT code, r²SCAN+U single point, 10 runs (8 atoms, 200 k-points): 15 to 22 s each on 4 vCPUs (AMD EPYC), summing to 3.0 min.", "Our DFT code, r²SCAN+U single point, 32 runs (16 atoms, 100 k-points): 9 to 12 s each on 16 vCPUs (AMD EPYC), summing to 5.4 min.", "phonopy, phonon spectrum and thermal properties from given force constants (8 atoms): 3 s on 4 vCPUs (Intel Xeon)."]}}], "notes_on_the_results": {"notes": ["The zone's boundary is listed only where a wave doubles the cell. The softest mode there has 52% of its kinetic energy on F, 28% on Ni and 20% on Ca, and moves the atoms mostly perpendicular to c."]}, "run_times": {"this_property": ["Our DFT code, r²SCAN+U single point, 11 runs (8 atoms, 200 k-points): 9 to 20 s each on 4 vCPUs (AMD EPYC), summing to 3.3 min.", "Our DFT code, r²SCAN+U single point, 32 runs (16 atoms, 100 k-points): 8 to 11 s each on 16 vCPUs (AMD EPYC), summing to 5.1 min.", "Our DFT code, r²SCAN+U DFPT permittivity and Born charges with their ground state (8 atoms, 162 k-points, further k-points of its own for the field's response): 12 s on 16 vCPUs (AMD EPYC).", "phonopy, phonon spectrum and thermal properties from given force constants (8 atoms): 3 s on 4 vCPUs (AMD EPYC).", "phonopy, phonon density of states from given force constants (8 atoms): 2 s on 4 vCPUs (AMD EPYC).", "phonopy, phonon dispersion from given force constants (8 atoms): 2 s on 4 vCPUs (AMD EPYC).", "Together these used 99 vCPU-minutes."]}}